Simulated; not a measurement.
{"formula": "IrTe6Br3", "space_group": "R-3c", "property": "point defect", "of": {"defect": "Se on Br's site"}, "method": {"name": "r²SCAN+rVV10 supercell at one k-point, searched from several starting structures in PBEsol, corrected for its size, and set against HSE06's band edges", "program": "VASP 6.6.1, with our DFT code for the band edges and the permittivity, and pydefect 0.10.1 for the correction", "known_error": "Twenty-four acceptors' levels were 0.26 eV from measured ones on average, and mostly too deep, and localised holes were up to 0.8 eV too deep; formation energies were 0.5 eV off for Schottky and Frenkel pairs, nearly all in halides, and a like calculation of neutral oxygen vacancies was 0.8 eV off."}, "notes": ["Charges from +1 to −1 were calculated, in a supercell of 60 atoms whose images lie 9.8 Å apart. There, at one mean-value k-point, away from Γ, VASP relaxed eight defect structures with PBEsol, and then, with r²SCAN+rVV10, the best at each charge that the defect held. A relaxation stops, often at its first step in the second functional, once it is predicted to gain under 4 meV more in the first or 8 meV in the second, and that gain is counted. One that runs out of steps may have up to 50 meV left. The size correction (after Kumagai and Oba) uses a static permittivity of 13 to 44 by axis.", "Only the nearest neighbours are listed, so longer bonds may be left out.", "The remaining notes are on the crystal's structure and ground state.", "In our tests on compounds of Rh, Ir, Pd, Pt or Au with oxygen or a halogen, the gap in r²SCAN+rVV10 was typically 30 to 50% narrower than HSE06's, which may itself be too wide.", "With spin–orbit coupling a gap in r²SCAN+rVV10 is usually too narrow, so it needn't be nearer the real one than the gap without."], "caution": "Some of these results are doubtful; see the notes after them.", "values": {"host_band_gap_eV": 1.67, "stable_charges": [0, -1], "further_charges_may_be_stable": true, "transition_levels": [{"charges": "0/-1", "above_valence_band_eV": 0.55, "below_conduction_band_eV": 1.11, "kind": "hole localised at the defect"}], "formation_energy_with_fermi_level_at_valence_band_top_eV": {"0": 0.64, "-1": 1.19}, "formation_energy_with_fermi_level_in_mid_gap_eV": 0.36, "growth_for_these_energies": {"chemical_potentials_from_elements_at_0_K_eV": {"Se": -0.08, "Br": -0.68}, "in_equilibrium_with": ["elemental Te", "solid IrTe₃ (structure by analogy)", "solid Ir₃Se₈ from the Materials Project"]}, "unpaired_electrons": {"0": 1, "-1": 0}}, "structure": {"cell": {"a": 14.773, "c": 9.832}, "sites": [["Ir", "6a", 0, 0, 0.25], ["Te", "36f", 0.0746, 0.1715, 0.0951], ["Br", "18e", 0.7296, 0, 0.25]], "relaxed_in": "r²SCAN+rVV10", "starting_structure": "a calculated one from the Materials Project"}, "ground_state": {"method": "r²SCAN+rVV10", "program": "our DFT code", "energy_above_hull_meV_per_atom": 0, "magnetic_order": "none"}, "notes_on_the_results": {"notes": ["Aligned by the mean electrostatic potential, HSE06's valence-band top lies 0.24 eV below r²SCAN+rVV10's, and its conduction-band bottom 0.16 eV above r²SCAN+rVV10's, whose gap is 1.27 eV with the supercell's settings. These values leave out spin–orbit coupling, which narrows the ground state's gap by 0.32 eV. Unless it is said below, a deep level stays put while those edges move, so its depth changes by that edge's shift.", "At the level (0/−1) the hole is localised on a single Te (one with 1 Br, 1 Ir and 2 Te neighbours). Its energy is taken from the orbital that it empties, in the distorted cell with that orbital filled, since r²SCAN would spread it out, and moves with the valence-band top from r²SCAN to HSE06. In our tests holes that spread this far over their neighbours came out 0.2 to 0.3 eV too deep in a cell of the usual size. It isn't known whether the defect can turn positive, since no starting structure put a second hole into the first one's distortion.", "At a charge of −1, it has 2 Te at 2.68 Å, where Br had 2 Te at 2.93 Å. At a charge of 0 the defect has the localised hole. 33% of its orbital is on one Te, with 12% on one Ir, 12% on one Se and 7% on another Te, up to 5.8 Å away. The first Te's bond to Ir, of 2.69 Å, shortens by 0.05 Å, its 2 bonds to Te, of 2.87 to 3.12 Å, lengthen by between 0.03 and 0.18 Å, and its bond to Br, of 2.97 Å, shortens by 0.06 Å. Farther out, one Se at 5.78 Å moves most, by 0.22 Å.", "By these energies the crystal can't form from Br₂ at 1000 K and 1 bar (−1.08 eV for Br), so the growth that needs the least of that gas is taken, whether or not it is the best.", "The following capture's numbers are only for information, and aren't settled, since the carrier is loosely trapped, and in GaN such a one's emission came out 0.8 eV too low. At a charge of 0 the defect can capture an electron from the conduction-band bottom, which frees 1.11 eV. The atoms then move, by 4.0 amu^½ Å in mass-weighted distance, and give 0.29 eV to phonons, so the emission peaks at 0.83 eV. Of that relaxation, 0.13 eV is the correction for the cell's size, mostly for the ions' polarisation beyond it. The motion and its forces are only those within the cell. By the forces that set off that motion, the phonons' mean energy is 16 meV, and so the Huang–Rhys factor is 18. That makes the band 0.16 eV wide at half its height in the cold, and 0.29 eV at 300 K. The two states' parabolas cross 0.60 eV up, which is the classical barrier to capture without light. Any error in HSE06's gap passes into these energies.", "With the Fermi level less than 0.47 eV below the conduction-band bottom its energy is below zero, so it would form until it had pushed the Fermi level back.", "The remaining notes are on the crystal's structure and ground state.", "The ground state's band edges weren't searched for again with spin–orbit coupling, so its gap with that may be too wide."]}, "run_times": {"this_property": ["Our DFT code, r²SCAN single point, 2 runs (20 atoms): 15 s (3×3×3 k-mesh) and 26 s (4×4×4 k-mesh) on 4 vCPUs (AMD EPYC).", "Our DFT code, r²SCAN single point with band energies, 2 runs (20 atoms, 3×3×3 k-mesh): 13 s (bands at 21 k-points) and 18 s (bands at 37 k-points) on 16 vCPUs (AMD EPYC).", "Our DFT code, r²SCAN single point with band energies (20 atoms, 28 k-points, bands at 4 k-points): 24 s on 4 vCPUs (AMD EPYC).", "Our DFT code, HSE06 single point with band energies (20 atoms, 3×3×3 k-mesh, bands at 2 k-points): 3.2 min on 16 vCPUs (AMD EPYC).", "Our DFT code, r²SCAN DFPT Γ-point phonons, permittivity and Born charges with their ground state (20 atoms, 54 k-points, further k-points of its own for the field's response): 4.2 min on 16 vCPUs (AMD EPYC).", "Our DFT code, r²SCAN DFPT Γ-point phonons with their ground state (20 atoms, 175 k-points): 4.8 min on 16 vCPUs (AMD EPYC).", "pydefect, finite-size charge corrections, 31 runs: 3 to 7 s each on 4 vCPUs, summing to 2.5 min.", "Its runs, timed or not, include those on the perfect crystal, and any on an element, but not those behind its hull of competing phases."]}}